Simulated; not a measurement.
{"formula": "Ca3SiO5", "space_group": "R3m", "property": "band gap", "method": {"name": "HSE06, without phonons or spin–orbit coupling, but for the values that name the coupling", "program": "dft"}, "values": {"band_gap_eV": 5.29, "gap_type": "direct", "valence_top_at": "Γ", "conduction_bottom_at": "Γ", "least_direct_gap_eV": 5.29, "band_gap_with_spin_orbit_eV": 5.29}, "structure": {"cell": {"a": 7.028, "c": 25.458}, "sites": [["Ca", "9b", 0.158, 0.842, 0], ["Ca", "9b", 0.1745, 0.8255, 0.5463], ["Ca", "9b", 0.1749, 0.8251, 0.7792], ["Si", "3a", 0, 0, 0.2274], ["Si", "3a", 0, 0, 0.4492], ["Si", "3a", 0, 0, 0.6608], ["O", "3a", 0, 0, 0.0657], ["O", "3a", 0, 0, 0.291], ["O", "3a", 0, 0, 0.3862], ["O", "3a", 0, 0, 0.5955], ["O", "3a", 0, 0, 0.8141], ["O", "3a", 0, 0, 0.9413], ["O", "9b", 0.1256, 0.8744, 0.6833], ["O", "9b", 0.2061, 0.7939, 0.8748], ["O", "9b", 0.2084, 0.7916, 0.1393]], "relaxed_in": "r²SCAN", "starting_structure": "a calculated one from the Materials Project"}, "ground_state": {"method": "r²SCAN", "program": "dft", "energy_above_hull_meV_per_atom": 60, "band_gap_eV": 4.29, "magnetic_order": "none"}, "notes_on_the_results": {"notes": ["Spin–orbit coupling doesn't change the gap in r²SCAN on this structure, and so is taken not to change HSE06's.", "The remaining notes are on the crystal's structure and ground state.", "Another structure of this formula, one from the Materials Project in space group P-1, lies 44 meV per atom below the crystal."], "on_the_method": {"known_error": "In our tests on crystals other than halides to which it gave 4 to 6 eV, HSE06 missed 14 measured band gaps by 0.4 eV on average, nearly always too narrow, and 28 edges of absorption by as much, either way."}}, "run_times": {"this_property": ["HSE06 single point (27 atoms, 16 k-points): 37 s on 16 vCPUs (Intel Xeon).", "r²SCAN+SOC single point with band energies (27 atoms, 36 k-points, with a search for the band edges): 7.5 min on 16 vCPUs (AMD EPYC).", "Together these used 2.2 vCPU-hours.", "Of these, the runs added for a study of the band edges with spin–orbit coupling used 2.0 vCPU-hours."]}}